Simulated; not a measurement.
{"title": "Co-reactant's ligand exchange, on α-cristobalite SiO₂(101) with 4.9 single silanols per nm²: first BH₃ monomer binds at O–H and loses H as H₂; and in this step NH₃ replaces the grafted group's H with NH₂, releasing H₂", "sort": "co-reactant's ligand exchange", "process": "Steps of this sort occur in a co-reactant's half-cycle of atomic layer deposition. These molecules and this surface are one of many combinations that were calculated for comparison, and need not be a working process.", "equation": "O–BH₂* + NH₃ → O–BH(NH₂)* + H₂", "notation": "A star marks what is bound to the surface. The atoms before a grafted atom count the surface's hydrogens that its ligands have taken, and it may be bonded to more.", "surface": "α-cristobalite SiO₂(101) with 4.9 single silanols per nm², carrying the product of O–H* + BH₃ → O–BH₂* + H₂. Its B atom is bonded to one O of the face's own", "molecules": ["BH₃, borane", "NH₃, ammonia", "H₂, hydrogen"], "series": [{"series": "on α-cristobalite SiO₂(101) with 4.9 single silanols per nm²: first BL₃ binds at O–H and loses L as HL; and in this step NH₃ replaces the grafted group's L with NH₂, releasing HL", "what_changes": "the ligand L", "here": "H"}, {"series": "on α-cristobalite SiO₂(101) with 4.9 single silanols per nm²: first BH₃ monomer binds at O–H and loses H as H₂; and in this step HY replaces the grafted group's H with Y, releasing H₂", "what_changes": "the molecule HY", "here": "NH₃"}], "method": {"slab": "The slab was cut from the bulk crystal, with two sheets of tetrahedra. Its lowest layers are held at the bulk's places, and their cut bonds are capped with H. Its top was annealed with the learned potential PET-MAD-S 1.6, and r²SCAN+rVV10 then chose among several forms. The cell has r²SCAN+rVV10's own lattice constants. For this record DFT relaxed all but the 40 held atoms of the slab's 114 (BSi₃₂H₁₇O₆₄), in a periodic cell of 12.86 by 12.86 Å at 99° (1.63 nm²) that is 22.5 Å high. Any DFT that went into making the slab beforehand, as for its lattice constants, was done in our DFT code, another plane-wave PAW code.", "dft": "Plane-wave PAW DFT in VASP 6.6.1, with a cutoff of 500 eV, the Γ point alone, Gaussian smearing of 0.01 eV and a dipole correction. Each gas is one molecule in a box, at the same cutoff. The PAW datasets are VASP's B_GW, H_GW, N_GW_new, O_GW_new and Si, whose projectors are applied in real space on slabs. Structures were converged on r²SCAN+rVV10's own forces, to 0.03 eV/Å unless a doubt says otherwise, by our optimiser, in which a learned potential only chooses the next point. Each energy is then a single point from a fresh start, with its total moment held at a whole number. Where a closed shell on a slab had orbitals that polarise easily, or a narrow gap, a start with opposed moments was tried too, and a triplet if that won, if the gap was narrow or, in r²SCAN+rVV10, if one atom had filled and empty levels close together. A molecule with a small gap was tried at other total moments. Other methods began from r²SCAN+rVV10's moments, and on a slab kept an open shell's total. The lowest state is given, and that search can miss a lower one. The values in HSE06-D3(BJ), rev-vdW-DF2 and RPBE are such single points on r²SCAN+rVV10's structures, and not those methods' own minima or saddles. RPBE has no dispersion term, so can put a state that dispersion binds, as it does a large adsorbed molecule, far too high. Short launches in RPBE start each run, seed its spins, and print the charges of r²SCAN+rVV10's orbitals, which they then hold still. Their energies and forces, of which VASP can warn, aren't used.", "search": "Paths were searched with the potential PET-MAD (PET-MAD-S 1.6, learned from r²SCAN without spin), with D3(BJ) added. From 6 choices of reacting atoms it relaxed 195 poses with the bonds half made, tried to climb from 32 of them to saddles, and drove the bonds from 20 other starts, and found 40 paths, repeats included. The choices were of these sorts: at the grafted B, with the molecule's hydrogen going straight to the H; at the grafted B, with the molecule's proton passed on by an OH bonded to one Si. A second learned potential made 168 further searches for saddles and relaxed 200 poses of the adsorbed gas. The path that is given began as the second potential's proposal. 6 of the lowest paths were then tried in DFT. The record gives one that runs downhill from the gas if there is one, and otherwise the lowest, preferring those without side reactions. Each saddle has a negative curvature in DFT, and was followed down on both sides. A lower path, or another reaction altogether, may exist. Any barrier between the gas and the path's start wasn't searched for in DFT.", "clusters": "A value “on a cluster” is the slab's in HSE06-D3(BJ), plus the named method's less HSE06-D3(BJ)'s on H10BNO2Si, which is cut from each structure around the reacting atoms, with H on its 4 cut bonds. A gas is its own cluster. Those runs are PySCF's, all-electron and scalar-relativistic (X2C), with density fitting and no counterpoise correction. The functionals are in x2c-TZVPPall with added diffuse functions, and the VV10 and rVV10 terms are evaluated on densities that were converged without them. CCSD(T) is on restricted Hartree–Fock orbitals in x2c-TZVPPall, with a frozen core, and without the empty natural orbitals that MP2 and HSE06 hardly fill. MP2 adds those orbitals and the step to x2c-QZVPPall with diffuse functions, without extrapolating. Whatever the cluster leaves out, such as most of a molecule's binding by dispersion, stays the hybrid's. As a test of the cut, the change from r²SCAN+rVV10 to HSE06-D3(BJ) in the barrier differs by 0.01 eV between cluster and slab, or 1% of that value. In six other cases, ωB97M-V's values on a cluster lay a mean 0.07 eV (6%) from its values on the whole slab in our DFT code, mostly binding more, and 0.19 eV (25%) for one adsorption.", "zero_point_terms": "They are harmonic, from the vibrations of 11 atoms at and around the reacting bonds, with all the others held. Each is for r²SCAN+rVV10's own states, and needn't suit a method whose value is between others. DFT's are from central differences of 0.03 Å, which soften the turning of an X–H, so that a free H₂'s or HF's reads up to about 200i cm⁻¹. "}, "known_errors": ["This sort of step missed our check against measurements. Against 4 measured apparent activation energies, of silanes with silica's OH and of water with Al–CH₃, with zero-point terms added, r²SCAN+rVV10 was off by 0.27 eV on average (31% of their mean size), and too low in 2. On the same structures the error was 0.26 eV (30%) in HSE06-D3(BJ), 0.28 eV (33%) in rev-vdW-DF2, 0.48 eV (56%) in RPBE. Of 5 differences over 0.3 eV between those cases, r²SCAN+rVV10 had the right sign in 3, and was off by 0.45 eV (55%) on average. One reference was measured in supercritical CO₂, and one is our slope through two measured rates. No barrier of a metal precursor, or on a nitride, was checked. As a rough test of energies, one molecule's ligand exchanges in r²SCAN+rVV10 released this share of a whole cycle's measured heat, which includes the film's condensation: 72% for Al₂O₃. These checks, and any counts of repeated searches, are from calculations in our DFT code, another code. On our DFT code's structures for 81 cases, VASP's barriers and energies differed from that code's by a mean 0.016 eV in r²SCAN+rVV10 (1.4% of their mean size), by 0.009 eV or less in HSE06-D3(BJ) and RPBE (under 1%), and by 0.031 eV in rev-vdW-DF2 (3%). In the 38 quickest of 64 cases that were repeated whole, r²SCAN+rVV10's values differed by a median 0.013 eV (1%). But three of those searches ended with another path or site, and had values up to fourfold, or 1.5 eV, apart.", "In 97 random steps of this kind, searched with one potential, a second search with twice the tries found a path more than 0.1 eV lower, or one with no barrier, in 16, where barriers averaged 0.9 eV. Three slower ones hadn't ended, and neither search can find a mechanism that wasn't among its routes.", "In our DFT code, a finer k-mesh moved barriers and reaction energies by under 0.01 eV on average (under 1%), and by 0.17 eV at most.", "Energies are electronic ones, extrapolated to no smearing, with no zero-point, thermal or entropy terms and no spin–orbit coupling. They hold for this slab and coverage, and the slab's size wasn't varied for this case."], "reacting_bonds": {"site_and_mechanism": "at the grafted B, with the molecule's proton passed on by an OH bonded to one Si", "bonds_to_form": ["B112–N115", "H116–O105", "H109–H113"], "bonds_to_break": ["N115–H116", "O105–H109", "B112–H113"]}, "outcome": "One saddle was found on the path.", "values": [{"quantity": "barrier", "definition": "The energy of the saddle less that of the path's start.", "eV": {"r²SCAN+rVV10": 1.05, "CCSD(T) on a cluster": 1.34, "HSE06-D3(BJ)": 1.17, "rev-vdW-DF2": 0.98, "RPBE": 1.16, "ωB97M-V on a cluster": 1.29}, "agreement": "The slab's 3 methods with dispersion span 0.19 eV, or 18% of r²SCAN+rVV10's value.", "zero_point_term_to_add_eV": {"r²SCAN+rVV10": -0.14}}, {"quantity": "saddle's energy from the gas", "definition": "The energy of the saddle less that of the reactants apart. It's negative where the saddle lies below the gas's level.", "eV": {"r²SCAN+rVV10": -0.29, "CCSD(T) on a cluster": 0.08, "HSE06-D3(BJ)": -0.22, "rev-vdW-DF2": -0.3, "RPBE": 0.27, "ωB97M-V on a cluster": -0.01}, "agreement": "The slab's 3 methods with dispersion agree on the sign, and span 0.08 eV, or 28% of r²SCAN+rVV10's value. RPBE, without dispersion, has the opposite sign to r²SCAN+rVV10. CCSD(T) on a cluster has the opposite sign to r²SCAN+rVV10.", "zero_point_term_to_add_eV": {"r²SCAN+rVV10": 0.07}}, {"quantity": "reverse barrier", "definition": "The energy of the saddle less that of the path's end.", "eV": {"r²SCAN+rVV10": 1.1, "CCSD(T) on a cluster": 1.36, "HSE06-D3(BJ)": 1.13, "rev-vdW-DF2": 1.1, "RPBE": 1.35, "ωB97M-V on a cluster": 1.33}, "agreement": "The slab's 3 methods with dispersion span 0.03 eV, or 3% of r²SCAN+rVV10's value.", "zero_point_term_to_add_eV": {"r²SCAN+rVV10": 0.15}}, {"quantity": "adsorption energy", "definition": "The energy of the path's start less that of the reactants apart. It's negative where the gas binds. In that state B112–N115 formed already, though none of the step's bonds has parted. Only places near the reacting sites were searched.", "eV": {"r²SCAN+rVV10": -1.34, "CCSD(T) on a cluster": -1.26, "HSE06-D3(BJ)": -1.39, "rev-vdW-DF2": -1.28, "RPBE": -0.89, "ωB97M-V on a cluster": -1.3}, "agreement": "The slab's 3 methods with dispersion agree on the sign, and span 0.11 eV, or 8% of r²SCAN+rVV10's value. RPBE, without dispersion, has the same sign as r²SCAN+rVV10.", "zero_point_term_to_add_eV": {"r²SCAN+rVV10": 0.21}}, {"quantity": "reaction energy", "definition": "The energy of the products apart less that of the reactants apart. It's negative where the step releases energy. The surface after was relaxed from this path's end, and may not be in its lowest form.", "eV": {"r²SCAN+rVV10": -1.36, "CCSD(T) on a cluster": -1.24, "HSE06-D3(BJ)": -1.3, "rev-vdW-DF2": -1.35, "RPBE": -1.08, "ωB97M-V on a cluster": -1.29}, "agreement": "The slab's 3 methods with dispersion agree on the sign, and span 0.06 eV, or 4% of r²SCAN+rVV10's value. RPBE, without dispersion, has the same sign as r²SCAN+rVV10.", "zero_point_term_to_add_eV": {"r²SCAN+rVV10": -0.11}}, {"quantity": "reaction energy before anything leaves", "definition": "The energy of the path's end less that of the reactants apart.", "eV": {"r²SCAN+rVV10": -1.39, "CCSD(T) on a cluster": -1.28, "HSE06-D3(BJ)": -1.35, "rev-vdW-DF2": -1.39, "RPBE": -1.08, "ωB97M-V on a cluster": -1.33}, "agreement": "The slab's 3 methods with dispersion agree on the sign, and span 0.04 eV, or 3% of r²SCAN+rVV10's value. RPBE, without dispersion, has the same sign as r²SCAN+rVV10.", "zero_point_term_to_add_eV": {"r²SCAN+rVV10": -0.09}}, {"quantity": "desorption energy of what leaves", "definition": "The energy of the products apart less that of the path's end. It includes the surface's relaxation afterwards, and no barrier to it was searched for.", "eV": {"r²SCAN+rVV10": 0.04, "CCSD(T) on a cluster": 0.04, "HSE06-D3(BJ)": 0.05, "rev-vdW-DF2": 0.04, "RPBE": 0.0, "ωB97M-V on a cluster": 0.04}, "agreement": "The slab's 3 methods with dispersion agree on the sign, and span 0.01 eV.", "zero_point_term_to_add_eV": {"r²SCAN+rVV10": -0.03}}], "rate_constants": {"about": "log₁₀ of rates in s⁻¹ over one saddle at one site, by harmonic transition-state theory. Each takes its method's energies, and r²SCAN+rVV10's quantum vibrations of the atoms that the zero-point terms cover, with those under 50 cm⁻¹ raised to that. The spread is that of the methods with dispersion. It isn't the whole error, since tunnelling, other paths, anharmonic motion and the other atoms' entropy are left out. None is given where a barrier is too low for the theory, or from a molecule that the method binds by under 3kT. They haven't been checked against measurements, and aren't rates of growth or etching.", "tables": [{"of": "From the gas over the saddle. It's for a free site and an ideal gas at 1 Torr, and holds while adsorbed molecules mostly desorb again. None is given where they would mostly fill the site.", "rates": [{"celsius": 300, "log10_per_second": {"r²SCAN+rVV10": 2.8, "CCSD(T) on a cluster": -0.4, "HSE06-D3(BJ)": 2.2, "rev-vdW-DF2": 2.9, "RPBE": -2.1, "ωB97M-V on a cluster": 0.4}, "spread_in_decades": 3.3}, {"celsius": 400, "log10_per_second": {"r²SCAN+rVV10": 2.5, "CCSD(T) on a cluster": -0.3, "HSE06-D3(BJ)": 1.9, "rev-vdW-DF2": 2.5, "RPBE": -1.7, "ωB97M-V on a cluster": 0.4}, "spread_in_decades": 2.8}]}, {"of": "From the path's start over the saddle. The molecule can desorb instead, so this doesn't rank gases by how readily they react.", "rates": [{"celsius": 100, "log10_per_second": {"r²SCAN+rVV10": 0.0, "CCSD(T) on a cluster": -3.9, "HSE06-D3(BJ)": -1.7, "rev-vdW-DF2": 0.9, "RPBE": -1.5, "ωB97M-V on a cluster": -3.3}, "spread_in_decades": 4.8}, {"celsius": 200, "log10_per_second": {"r²SCAN+rVV10": 2.6, "CCSD(T) on a cluster": -0.5, "HSE06-D3(BJ)": 1.2, "rev-vdW-DF2": 3.3, "RPBE": 1.4, "ωB97M-V on a cluster": 0.0}, "spread_in_decades": 3.8}, {"celsius": 300, "log10_per_second": {"r²SCAN+rVV10": 4.3, "CCSD(T) on a cluster": 1.7, "HSE06-D3(BJ)": 3.2, "rev-vdW-DF2": 4.8, "RPBE": 3.3, "ωB97M-V on a cluster": 2.1}, "spread_in_decades": 3.1}, {"celsius": 400, "log10_per_second": {"r²SCAN+rVV10": 5.4, "CCSD(T) on a cluster": 3.3, "HSE06-D3(BJ)": 4.5, "rev-vdW-DF2": 5.9, "RPBE": 4.6, "ωB97M-V on a cluster": 3.6}, "spread_in_decades": 2.6}]}]}, "notes": ["A separate search over sites and conformers found no product of this equation alone that lies more than 0.05 eV below this path's.", "HSE06-D3(BJ)'s exact exchange is on VASP's coarser grid (PRECFOCK = Fast). "], "states": {"about": "All of these are r²SCAN+rVV10's, unless a key names another method. An atom's number is its place in the cell, and a bonded neighbour is any atom within about 1.3 times the sum of the covalent radii, which at a saddle can be a mere contact. Energies count from the surface before the step, with any arriving gas far away. An imaginary wavenumber is from DFT's curvature along a direction that the optimiser's model gave, so its size is roughly a lower limit. Stiff vibrations are the harmonic ones above 1300 cm⁻¹, of the atoms around the reacting bonds alone. A slab's gap and edges are those of the whole thin slab at its k-points, surface states and underside included, so they aren't the material's own. Where a molecule has no bound empty level, its LUMO is a state of its box. The dipole is the whole cell's, and is positive where its positive end is on top. Bader's charges are from VASP's smooth valence density, in basins that critic2 found, and in tests lay up to 0.23 e from those of our DFT code (about 6% of Si's, and 10% of H's). ", "in_order": [{"state": "the surface before the step", "is": "a minimum", "lengths_Å": {"H109–H113": 2.53, "O105–H109": 0.96, "B112–H113": 1.2}, "stiff_vibrations_per_cm": [1339, 2532, 2620, 3798], "bonded_neighbours_Å": {"O105": "H109 0.96, Si82 1.63", "H109": "O105 0.96", "B112": "H114 1.20, H113 1.20, O98 1.36", "H113": "B112 1.20"}, "bader_charges_e": {"O105": -1.45, "H109": 0.66, "B112": 2.02, "H113": -0.62}, "gap_eV": {"r²SCAN+rVV10": 6.13, "HSE06-D3(BJ)": 7.1}, "band_edges_from_the_vacuum_eV": {"r²SCAN+rVV10": {"highest_filled": -7.74, "lowest_empty": -1.61}, "HSE06-D3(BJ)": {"highest_filled": -8.51, "lowest_empty": -1.41}}, "dipole_e_Å": -0.14}, {"state": "the arriving gas", "is": "a molecule of NH₃", "lengths_Å": {"N115–H116": 1.01}, "stiff_vibrations_per_cm": [1663, 1665, 3449, 3570, 3574], "bonded_neighbours_Å": {"N115": "H117 1.01, H116 1.01, H118 1.01", "H116": "N115 1.01"}, "bader_charges_e": {"N115": -1.23, "H116": 0.41}, "homo_lumo_gap_eV": {"r²SCAN+rVV10": 6.21, "HSE06-D3(BJ)": 6.75}}, {"state": "the path's start", "is": "a minimum", "energy_eV": -1.34, "lengths_Å": {"B112–N115": 1.63, "H116–O105": 2.04, "H109–H113": 1.92, "N115–H116": 1.02, "O105–H109": 0.97, "B112–H113": 1.23}, "bonded_neighbours_Å": {"O105": "H109 0.97, Si82 1.63", "H109": "O105 0.97", "B112": "H114 1.21, H113 1.23, O98 1.45, N115 1.63", "H113": "B112 1.23", "N115": "H117 1.02, H116 1.02, H118 1.03, B112 1.63", "H116": "N115 1.02"}, "bader_charges_e": {"O105": -1.49, "H109": 0.68, "B112": 2.06, "H113": -0.65, "N115": -1.41, "H116": 0.51, "sum over the atoms from the gas": 0.07}, "gap_eV": {"r²SCAN+rVV10": 5.12, "HSE06-D3(BJ)": 5.93}, "dipole_e_Å": 0.32}, {"state": "the saddle", "is": "a saddle", "energy_eV": -0.29, "lengths_Å": {"B112–N115": 1.55, "H116–O105": 1.53, "H109–H113": 0.82, "N115–H116": 1.09, "O105–H109": 1.62, "B112–H113": 1.57}, "angles_deg": {"H116–N115–B112": 105, "H113–B112–N115": 103, "N115–H116–O105": 156, "H109–O105–H116": 71, "O105–H109–H113": 170, "B112–H113–H109": 99}, "imaginary_wavenumber_per_cm": 441, "bonded_neighbours_Å": {"O105": "Si82 1.58", "H109": "H113 0.82", "B112": "H114 1.20, O98 1.36, N115 1.55", "H113": "H109 0.82", "N115": "H117 1.02, H118 1.03, H116 1.09, B112 1.55", "H116": "N115 1.09"}, "bader_charges_e": {"O105": -1.51, "H109": 0.3, "B112": 2.12, "H113": -0.28, "N115": -1.54, "H116": 0.57}, "gap_eV": {"r²SCAN+rVV10": 5.84, "HSE06-D3(BJ)": 6.74}, "dipole_e_Å": 0.37}, {"state": "the path's end", "is": "a minimum", "energy_eV": -1.39, "lengths_Å": {"B112–N115": 1.41, "H116–O105": 0.98, "H109–H113": 0.74, "N115–H116": 1.96, "O105–H109": 2.9, "B112–H113": 3.74}, "stiff_vibrations_per_cm": [1398, 1612, 2595, 3421, 3486, 3637, 4355], "bonded_neighbours_Å": {"O105": "H116 0.98, Si82 1.62", "H109": "H113 0.74", "B112": "H114 1.20, O98 1.36, N115 1.41", "H113": "H109 0.74", "N115": "H117 1.01, H118 1.01, B112 1.41", "H116": "O105 0.98"}, "bader_charges_e": {"O105": -1.49, "H109": 0.01, "B112": 2.17, "H113": 0.0, "N115": -1.67, "H116": 0.66}, "gap_eV": {"r²SCAN+rVV10": 6.28, "HSE06-D3(BJ)": 7.2}, "dipole_e_Å": 0.16}, {"state": "the surface after the step", "is": "a minimum", "lengths_Å": {"B112–N115": 1.41, "H116–O105": 0.98, "N115–H116": 1.97}, "stiff_vibrations_per_cm": [1399, 1615, 2594, 3437, 3484, 3636], "bonded_neighbours_Å": {"O105": "H116 0.98, Si82 1.62", "B112": "H114 1.20, O98 1.36, N115 1.41", "N115": "H117 1.01, H118 1.02, B112 1.41", "H116": "O105 0.98"}, "bader_charges_e": {"O105": -1.49, "B112": 2.17, "N115": -1.66, "H116": 0.66}, "gap_eV": {"r²SCAN+rVV10": 6.28, "HSE06-D3(BJ)": 7.19}, "band_edges_from_the_vacuum_eV": {"r²SCAN+rVV10": {"highest_filled": -7.55, "lowest_empty": -1.27}, "HSE06-D3(BJ)": {"highest_filled": -8.29, "lowest_empty": -1.11}}, "dipole_e_Å": 0.16}, {"state": "the leaving gas", "is": "a molecule of H₂", "lengths_Å": {"H109–H113": 0.74}, "stiff_vibrations_per_cm": [4376], "bonded_neighbours_Å": {"H109": "H113 0.74", "H113": "H109 0.74"}, "bader_charges_e": {"H109": 0.03, "H113": -0.03}, "homo_lumo_gap_eV": {"r²SCAN+rVV10": 10.86, "HSE06-D3(BJ)": 11.46}}]}, "structures": {"about": "Positions in Å of the reacting groups and the atoms that hold them, with the vacuum along +z. The slab is periodic in its plane, so two bonded atoms may be printed a cell apart. The minima and saddles are r²SCAN+rVV10's.", "the path's start": "Si82 3.41 2.72 12.78; O98 3.34 -1.22 13.71; O105 3.30 2.09 14.28; H109 2.62 1.41 14.42; B112 3.14 -1.00 15.12; H113 2.21 -0.22 15.34; H114 3.05 -2.01 15.79; N115 4.49 -0.22 15.60; H116 4.49 0.72 15.19; H117 4.54 -0.14 16.61; H118 5.33 -0.70 15.26", "the saddle": "Si82 3.33 2.73 12.83; O98 3.43 -1.52 13.86; O105 3.06 1.99 14.20; H109 2.29 0.63 14.62; B112 3.26 -0.92 15.07; H113 1.96 -0.04 14.95; H114 2.78 -1.50 16.00; N115 4.36 0.12 15.38; H116 4.05 1.04 14.87; H117 4.47 0.32 16.37; H118 5.27 -0.21 15.01", "the path's end": "Si82 3.36 2.78 12.78; O98 3.50 -1.52 13.83; O105 2.98 2.16 14.23; H109 2.29 2.14 17.05; B112 3.16 -0.86 14.97; H113 1.89 1.65 17.44; H114 2.03 -0.87 15.38; N115 4.16 -0.11 15.62; H116 3.54 1.49 14.66; H117 4.02 0.25 16.55; H118 5.13 -0.23 15.35"}, "run_times": ["search for the lowest product with the learned potential PET-MAD and D3(BJ), 2 runs (116 to 118 atoms): 650 to 683 s each on 16 vCPUs (AMD EPYC).", "first guesses at the step's saddles with the learned potential PET-MAD and D3(BJ), 2 runs (116 to 118 atoms): 322 to 423 s each on 16 vCPUs (AMD EPYC).", "relaxations with a learned potential, and not DFT, 3 runs (114 to 118 atoms): 16 to 57 s each on one shared H100.", "checks of the proposed structures with the learned potential PET-MAD and D3(BJ), 3 runs (116 to 118 atoms): 45 to 299 s each on 8 vCPUs (AMD EPYC).", "search for the step's paths with the learned potential PET-MAD and D3(BJ) (118 atoms): 7,911 s on 16 vCPUs (AMD EPYC).", "searches for saddles and their ends with a learned potential, and not DFT, 3 runs (118 atoms): 12 to 209 s each on one shared H100.", "single points of a molecule or a capped cluster in HSE06-D3(BJ), ωB97M-V, r²SCAN+rVV10, in a triple-zeta basis, in PySCF, 7 runs (2 to 15 atoms): 4 to 66 s each on 8 vCPUs (AMD EPYC, Intel Xeon).", "CCSD(T) of a molecule or a capped cluster in a triple-zeta basis, with MP2 in a quadruple-zeta one, in PySCF, 7 runs (2 to 15 atoms): 3 to 85 s each on 8 vCPUs (AMD EPYC, Intel Xeon)."]}